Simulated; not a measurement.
{"formula": "Co10SnB3", "space_group": "Fm-3m", "property": "magnetic ground state among collinear orders", "method": {"name": "r²SCAN", "program": "dft", "known_error": "On metals of V to Ni other than oxides and halides in our tests, it told rightly whether a magnet has a net moment or is an antiferromagnet in 82 of 96, made strong magnets' net moments 14% too large on average, and gave moments to 13 of 22 that have no magnetic order. Its competing phases and elements may have used any of our builds. Put on one zero, their energies agreed within 0.13 meV per atom in nine of ten, but about one magnetic run in fifty ended in another state."}, "notes": ["The moments are spins alone, and a site's is that within a sphere whose radius is about 0.4 of its atom's shortest bond.", "A label such as Co1 counts that element's sites, in the structure's order.", "The values with spin–orbit coupling rest on a further run, with no atom moved and the spins started along c. All the others leave it out.", "Moments that are too large can reverse the polarisation's sign, as they do in iron.", "r²SCAN puts the magnetic metals Cr, Fe and Co too low in energy beside many of their compounds, so one that has been made can seem unstable, most of all where that element is among its competing phases. r²SCAN puts grey tin, the reference for Sn, about 0.1 eV per atom too far below white tin, the metal (against the real difference in Mehl et al., arXiv:2010.07168). So a metal's formation energy can be about 0.1 eV too high for each Sn atom, as our fit to measured intermetallics also finds, with a wide scatter. That changes its energy above the hull only where elemental Sn is a competing phase.", "In our tests r²SCAN made most magnetic metals' net moments too large, a few by over half. A weak moment can be several times too large, and even a large one may not be real."], "caution": "Some of these results are doubtful; see the notes after them.", "structure": {"cell": {"a": 10.462}, "sites": [["Co", "32f", 0.3853, 0.3853, 0.3853], ["Co", "48h", 0, 0.1685, 0.1685], ["Sn", "8c", 0.25, 0.25, 0.25], ["B", "24e", 0.276, 0, 0]], "relaxed_in": "r²SCAN", "starting_structure": "a calculated one from the Alexandria database"}, "values": {"magnetic_order": "ferromagnetic", "kind_of_order_is_decided_in_this_method": true, "net_moment_μB_per_formula_unit": 11.38, "magnetisation_T": 0.93, "site_moments_μB": {"Co1": 0.72, "Co2": 1.59, "Sn": -0.03, "B": -0.1}, "spin_polarisation_at_fermi_level_percent": -67, "with_spin_orbit": {"sizes_of_spin_moments_μB": {"Co": {"from": 0.72, "to": 1.59}}, "net_spin_moment_μB_per_formula_unit": 11.37}, "without_it_on_the_same_k_points": {"sizes_of_spin_moments_μB": {"Co": {"from": 0.72, "to": 1.59}}, "net_spin_moment_μB_per_formula_unit": 11.39}, "list_of_orders": [{"order": "parallel spins", "energy_meV_per_magnetic_atom": 0}, {"order": "spins opposed in none of the Co1–Co1 pairs at 2.40 Å, 2/3 of the Co2–Co2 pairs at 2.41 Å and none at 2.49 Å", "energy_meV_per_magnetic_atom": 58}, {"order": "spins opposed in half of the Co1–Co1 pairs at 2.40 Å, none of the Co2–Co2 pairs at 2.41 Å and half at 2.49 Å", "energy_meV_per_magnetic_atom": 62}]}, "ground_state": {"method": "r²SCAN", "program": "dft", "energy_above_hull_meV_per_atom": 81}, "notes_on_the_results": {"notes": ["By their coarse meshes of k-points, the list's energies can be several meV off.", "The polarisation is averaged over about 0.1 eV, and is negative since it favours the minority spin.", "This is the lowest state found from ten collinear starts. The list's distances and energies, per Co, are from rougher runs with fewer k-points, on the structure relaxed from parallel spins. With the two compared states relaxed and with the full k-points, the best other state lies 45 meV per Co higher. The list leaves out further states, from +119 up."]}}